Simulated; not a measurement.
{"formula": "CsTe4Se2", "space_group": "P1", "property": "Bader charges", "method": {"name": "r²SCAN+rVV10, with Bader's analysis of the density", "program": "our DFT code", "known_error": "In our tests on over 100 crystals, our DFT code's and VASP's mean charges of an element differed by 0.01 e in the median, and by about 0.3 e at most, in perchlorates, where our DFT code's match a calculation with all the electrons."}, "notes": ["Sites are numbered by element in the order of the structure's list, and are given only where an element's atoms differ by 0.05 e or more.", "A Bader charge is not an oxidation state: in a salt it's usually smaller, and in an alloy it also counts how the atoms share the space.", "Our own script averages the atoms' charges, and gives any maximum of the density on a bond between two like atoms of a non-metal or metalloid to those atoms.", "The values leave out spin–orbit coupling.", "The remaining notes are on the crystal's structure and ground state.", "Without spin–orbit coupling, a narrow gap in r²SCAN+rVV10 of a compound of Sb, Te, Hg or Tl can be too wide as well as too narrow."], "caution": "The crystal's structure or ground state is in some doubt; see the notes after the results.", "structure": {"cell": {"a": 7.226, "b": 8.436, "c": 9.552, "alpha": 105.97, "beta": 108.8, "gamma": 91.87}, "sites": [["Cs", "1a", 0, 0, 0], ["Cs", "1a", 0.3469, 0.7268, 0.6366], ["Te", "1a", 0.1582, 0.4142, 0.8419], ["Te", "1a", 0.2633, 0.6211, 0.1451], ["Te", "1a", 0.4674, 0.2552, 0.5646], ["Te", "1a", 0.5281, 0.2381, 0.8609], ["Te", "1a", 0.5956, 0.1179, 0.1926], ["Te", "1a", 0.7599, 0.5302, 0.2585], ["Te", "1a", 0.816, 0.7286, 0.5576], ["Te", "1a", 0.8723, 0.1091, 0.4741], ["Se", "1a", 0.0903, 0.425, 0.2659], ["Se", "1a", 0.1773, 0.0066, 0.4065], ["Se", "1a", 0.4886, 0.8177, 0.0333], ["Se", "1a", 0.803, 0.5534, 0.7402]], "relaxed_in": "r²SCAN+rVV10", "starting_structure": "a calculated one from the Alexandria database"}, "values": {"mean_charges_e": {"Cs": 0.79, "Te": 0.08, "Se": -0.55}, "charges_of_unlike_sites_e": {"Te1": 0.1, "Te2": 0.18, "Te3": 0.18, "Te4": -0.29, "Te5": 0.12, "Te6": 0.23, "Te7": -0.03, "Te8": 0.14, "Se1": -0.55, "Se2": -0.51, "Se3": -0.63, "Se4": -0.52}, "mean_basin_volumes_Å3": {"Cs": 38.5, "Te": 38.5, "Se": 34.9}}, "ground_state": {"method": "r²SCAN+rVV10", "program": "our DFT code", "energy_above_hull_meV_per_atom": 56, "magnetic_order": "none"}, "notes_on_the_results": {"notes": ["The remaining notes are on the crystal's structure and ground state.", "The crystal's relaxation moved far from the starting structure."]}, "run_times": {"this_property": ["Our DFT code, r²SCAN+rVV10 single point with Bader charges (14 atoms, 80 k-points): 54 s on 16 vCPUs (Intel Xeon)."]}}